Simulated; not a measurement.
{"material": "amorphous Hf₇₄Ti₁₈Si₈ oxide", "family": "amorphous high-κ oxides", "design": {"base": "Hf", "second": "Ti", "second_percent": 18, "third": "Si", "third_percent": 8, "fourth": null, "fourth_percent": 0, "nitrogen": 0}, "nominal_atomic_percent": {"Hf": 24.67, "O": 66.67, "Si": 2.67, "Ti": 6.0}, "method": "The learned potential PET-MAD-S 1.6 cooled 6 melts of about 100 atoms (starting temperature 4000 to 4400 K) at 88 to 98 K/ps, with its pressure corrected to DFT's, to 45% of their starting temperature, and then to 300 K in a few ps. r²SCAN+rVV10 then relaxed each glass's atoms and volume at 0 K. Springs kept the hot anions from pairing. So fast a quench leaves more disorder than a real glass has, and the composition may really crystallise or unmix. VASP then calculated the cells in r²SCAN+rVV10 at one k-point, without spin. A cell counts as relaxed if no force is over 0.15 eV/Å. A learned potential proposes how the ions follow a strain or a field, and directions in which it slides are pinned. That can leave one cell's modulus a fifth too high. The moduli are Voigt's averages, an upper bound. Neighbours are counted within 1.32 times the cation's usual distance to its three nearest anions, and their means are over the cations. The mean bond length averages each kind of bond's median. The formation energy is from the elements' crystals and molecules, whose runs had their own cutoff and k-meshes, with no correction. The electrons' responses are plain r²SCAN's. The spectrum is of independent electrons on a finer mesh, with the empty bands raised by HSE06's shift. Tauc's line is fitted where α is 30,000 to 200,000 per cm, and no gap is given where it ends well below the cells' lowest transitions. The index is at 633 nm, from ε∞ in a finite field, with that spectrum's dispersion.", "check_against_measurements": {"summary": "Against measurements on dense films and bulk glasses of oxides and oxynitrides, this method's mean error, and its root-mean-square error in a change, were: density 1% low and 5% (45 cases); Young's modulus 18% low and 21% (29 cases); index 1% high and 3% (34 cases); dielectric constant κ 3% low and 37% (76 cases); Tauc gap 13% low and 23% (31 cases, and 1 with no value). Over amorphous materials of all sorts, they were 1% high and 2% for 50 bond lengths, and 1% high and 13% for 53 coordination numbers. No formation energy or thermal conductivity was compared.", "properties": {"density": {"bar": "met", "least_change_taken_as_resolved": "12%"}, "Young's modulus": {"bar": "missed, with an error in a change of 21% (23% among films), against a bar of 11% and 64% for predicting no change", "least_change_taken_as_resolved": "26%"}, "refractive index": {"bar": "missed, with an error in a change of 4.1% among films, against a bar of 3.5% and 19% for predicting no change", "least_change_taken_as_resolved": "7%"}, "dielectric constant κ": {"bar": "missed, with an error in a change of 37% (45% among films), against a bar of 15% and 90% for predicting no change", "least_change_taken_as_resolved": "57%"}, "Tauc gap": {"bar": "missed, with an error in a change of 23%, against a bar of 9% and 39% for predicting no change", "least_change_taken_as_resolved": "26%"}, "mean bond length": {"bar": "missed, with an error in a change of 2.7% among films, against a bar of 2% and 22% for predicting no change", "least_change_taken_as_resolved": "4%"}, "mean coordination number": {"bar": "missed, with an error in a change of 13% (15% among films), against a bar of 10% and 69% for predicting no change", "least_change_taken_as_resolved": "17%"}}}, "density_g_per_cm3": {"mean": 7.846, "standard_error": 0.088, "cells": 6}, "youngs_modulus_gpa": {"mean": 127.304, "standard_error": 5.471, "cells": 6}, "refractive_index": {"mean": 2.079, "standard_error": 0.019, "cells": 4}, "static_dielectric_constant": {"mean": 16.291, "standard_error": 0.799, "cells": 4}, "tauc_gap_ev": {"mean": 4.314, "standard_error": 0.117, "cells": 4}, "mean_coordination": {"mean": 6.01, "standard_error": 0.069, "cells": 6}, "mean_bond_length_angstrom": {"mean": 2.048, "standard_error": 0.004, "cells": 6}, "formation_energy_ev_per_atom": {"mean": -3.575, "standard_error": 0.008, "cells": 6}, "reuss_lower_bound_on_youngs_modulus_gpa": 115.388, "neighbours": {"Hf": {"O": {"number": 6.399, "median_distance_angstrom": 2.102}}, "O": {"Hf": {"number": 2.368, "median_distance_angstrom": 2.102}, "Si": {"number": 0.16, "median_distance_angstrom": 1.63}, "Ti": {"number": 0.478, "median_distance_angstrom": 1.919}}, "Si": {"O": {"number": 4.0, "median_distance_angstrom": 1.63}}, "Ti": {"O": {"number": 5.306, "median_distance_angstrom": 1.919}}}, "spectrum": {"note": "Near and below the gap it includes the defect states that so fast a quench leaves.", "photon_energy_ev": [3.3, 3.8, 4.3, 4.8, 5.3, 5.8, 6.3, 6.8, 7.3], "epsilon_2": [0.0, 0.0, 0.005, 0.148, 0.697, 1.295, 1.957, 2.558, 3.368]}, "notes_on_the_results": {"remarks": ["HSE06's highest filled and lowest empty levels at Γ, which may be a defect's, lie 4.44, 4.21, 4.69, 4.14 eV apart in the cells. It puts the six levels on each side of the gap 1.25 eV further apart, on average, than r²SCAN does.", "Tauc's line is fitted to the cells' mean r²SCAN spectrum of independent electrons, raised by that much, where α is 30,000 to 200,000 cm⁻¹. α first reaches 10,000 cm⁻¹ at 4.70 eV and 100,000 cm⁻¹ at 5.45 eV.", "The cells' own indices are 2.116, 2.090, 2.027, 2.084, and those cells' mean density is 7.846 g/cm³."]}, "run_times": ["melt and quench on the learned potential PET-MAD-S 1.6 (with VASP's single points, to correct its pressure), 6 runs (99 to 102 atoms): 3,633 to 9,585 s each on 4 vCPUs (AMD EPYC, Intel Xeon).", "r²SCAN+rVV10 relaxation in VASP, 6 runs (99 to 102 atoms): 624 to 1,698 s each on 16 vCPUs (AMD EPYC).", "r²SCAN response to a field in VASP, 4 runs (99 to 102 atoms): 1,945 to 2,743 s each on 16 vCPUs (AMD EPYC).", "r²SCAN+rVV10 force constants in VASP, 4 runs (99 to 102 atoms): 998 to 2,380 s each on 16 vCPUs (AMD EPYC).", "r²SCAN+rVV10 elastic constants in VASP, 6 runs (99 to 102 atoms): 1,364 to 2,840 s each on 16 vCPUs (AMD EPYC, Intel Xeon).", "HSE06 levels in VASP, 4 runs (99 to 102 atoms): 285 to 321 s each on 16 vCPUs (AMD EPYC).", "r²SCAN optical spectrum in VASP, 4 runs (99 to 102 atoms): 704 to 958 s each on 16 vCPUs (AMD EPYC, Intel Xeon)."]}